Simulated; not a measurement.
{"about": "The threshold displacement energy is the least kinetic energy that one atom of a crystal has to be given for a defect to be left behind. It decides which ions and electrons damage the crystal in plasma etching, ion implantation and electron microscopy, and it depends strongly on the direction of the kick.", "case": "Si, bonded to 4 Si, in Si (diamond structure), kicked in one direction (about 3° off [1 0 0], 52° from pointing at a bonded neighbour)", "series": ["Displacing Si, bonded to 4 Si, in Si (diamond structure), as the kick's direction (indexed in cubic axes) changes", "Displacing an atom A, bonded to 4 A, in crystals A of the diamond structure, with the kick's direction fixed (about 3° off [1 0 0], 52° from pointing at a bonded neighbour), as the crystal changes"], "method": "Born–Oppenheimer molecular dynamics in r²SCAN, in VASP (plane waves to 300 eV, the PAW files Si, one mean-value k-point, no spin, and Gaussian smearing of 0.1 eV), in a cell of 144 atoms at the lattice constants of r²SCAN. One atom of the relaxed crystal is given the kick, and our own velocity Verlet integrator moves the atoms on VASP's forces. Friction on the half of the atoms that lie farthest from the kick stands in for the rest of the crystal. A trajectory ends once every atom is back on a site of its own element, though not necessarily its first one, or once the damage has stopped changing. In this crystal the damage was watched for twice as long as in others, and wasn't relaxed, so it's read from the last, warm frame. Its thresholds may therefore be too low. In a test with a classical potential, 2 of the 18 vacancies that this rule found healed when they were relaxed, and one became a bond defect. In this crystal's own trajectories, some damage healed only after 0.6 to 1.2 ps, but all 16 of the thresholds' pairs that were followed to about 3 ps lasted. The kick is raised in strides of 20%, or more while no atom gets far, and the first stride that leaves damage is halved. Where an atom first went over 1.8 bonds and came back, at under two thirds of the threshold, the kicks 9.5% on either side are tried too.", "limits": "The nuclei are classical and start at rest, with no thermal or zero-point motion, which would blur the threshold. The electrons stay in their lowest state without spin, so excited states and doping play no part. The cell as a whole is neutral, though a vacancy and an interstitial in it can take opposite charges. Damage counts as lasting if it's still there at the end, however small the barrier to its healing, so much of it may not survive at room temperature. A stronger kick doesn't always leave more damage, and a narrow window of damage can be missed between the kicks that were tried, or below them.", "tests_of_the_method": "The cell's size, the friction and the rules for ending a trajectory were tested without DFT, on 180 thresholds in eight classical models of Si, diamond, SiC, GaN, CdTe, quartz and MgO, against longer runs in cells of about 4,000 atoms with no friction, and with the damage relaxed in both. Of the thresholds for any damage, 60% were the same and 86% within 20%, but 8% differed by over a factor of 1.5, and those for a vacancy and an interstitial did about as well. In the same models a search in steps of 9.5% found a lower window of damage in a tenth of the cases, a median 30% lower. The PAW files' errors at short range are from two free atoms' energy in r²SCAN, in VASP at 400 eV, less that with all electrons, in PySCF. Of 24 relaxed vacancy–interstitial pairs that were drawn at random (in Al2O3, AlN, GaAs, Ge, MgO, Si3N4, SiC, SiGe, SiO2), and run for 0.5 ps at about 250 K, 24 lasted. ", "lab_check": "In tetrahedral semiconductors this method passed its check against measurements. It sets r²SCAN's least threshold for a vacancy and an interstitial, over 10 to 16 directions, against one study's least threshold for each atom, as measured by irradiation with electrons: Si in Si, 10.4 against 12.9 eV (−19%, Loferski and Rappaport, Phys. Rev. 111, 432 (1958)); Ge in Ge, 9.52 against 14.5 eV (−34%, Loferski and Rappaport, Phys. Rev. 111, 432 (1958)); C in diamond, 31.1 against 35 eV (−11%, Phys. Rev. B 14, 3690 (1976)); C in SiC (3C), 18 against 21 eV (−14%, Limoge, C. R. Physique 9, 370 (2008)); As in GaAs, 10.4 against 10 eV (+4%, Barry et al., IEEE Trans. Nucl. Sci. 37, 1726 (1990)); P in InP, 10.4 against 8 eV (+30%, Massarani and Bourgoin, Phys. Rev. B 34, 2470 (1986)); Ga in GaN, 23.7 against 19 eV (+25%, IEEE Trans. Nucl. Sci. (2002)). The median error is 19%, against a pass mark of 25%. Of the 13 pairs whose measured values differ by a factor of 1.5 or more, 11 are in the right order, against a mark of 80%, and the error in their log ratios is 32% of those ratios' size, against a mark of 50%. Our rule for an empty site was changed after InP's first results had been seen. That is 7 of the 14 atoms that were planned, and the rest were left out for their cost and their little use in chips. Indium in InP wasn't among them, as its two measurements disagree (3 to 4 eV, and 6.7), but our 10.4 eV is at least 55% over both, and with 6.7 the pairs' order would just miss its mark. Our damage may be among any element and has to last only a picosecond or less, whereas a measurement is put down to one element, and sees only defects that last far longer.", "crystal_in_r²SCAN": {"name": "Si (diamond structure)", "axes_in_which_directions_are_indexed_Å": {"a": [5.44, 0.0, 0.0], "b": [0.0, 5.44, 0.0], "c": [0.0, 0.0, 5.44]}, "volume_per_atom_Å³": 20.12, "masses_Da": {"Si": 28.08}, "shortest_distance_between_the_supercell's_images_Å": 15.9, "the_struck_atom's_bonds_Å": {"Si": [2.36, 2.36, 2.36, 2.36]}, "the_struck_atom's_Bader_charge": 0.0, "mean_Bader_charges": {"Si": 0.0}}, "direction": {"name": "about 3° off [1 0 0], 52° from pointing at a bonded neighbour", "unit_vector": [0.999, 0.048, 0.021], "atoms_near_its_line": [{"element": "Si", "ahead_Å": 1.26, "aside_Å": 1.99}, {"element": "Si", "ahead_Å": 1.45, "aside_Å": 1.85}, {"element": "Si", "ahead_Å": 4.04, "aside_Å": 2.01}, {"element": "Si", "ahead_Å": 4.11, "aside_Å": 1.86}]}, "threshold_displacement_energy_in_r²SCAN": {"for_any_lasting_damage": {"eV": 15.0, "between_eV": [14.3, 15.7]}, "for_a_vacancy_and_an_interstitial": {"eV": 16.4, "between_eV": [15.7, 17.2]}, "about": "Each is the middle of the two kicks that it lies between. The second needs an empty site: one that is left over when as many sites as possible are each given an atom of their own, within 0.8 of their shortest bond, or 0.65 for an atom of another element that has a nearer site. Since this crystal's frames are warm, the atom that started on a site also fills it from within a whole bond, if it's on no other site. The second is usually sought up to three times the first, or 153 eV. The first also counts switched bonds and swapped atoms. Either counts damage among any of the crystal's elements, and not only the struck one."}, "kicks_tried_in_r²SCAN": [{"kick_eV": 6.91, "outcome": "no damage: the crystal healed", "farthest_move_of_the_struck_atom_Å": 1.43, "most_kinetic_energy_of_another_atom_eV": 1.0, "fs": 96, "steps": 27, "drift_in_energy_as_percent_of_the_kick": 0.0}, {"kick_eV": 9.95, "outcome": "no damage: the crystal healed", "farthest_move_of_the_struck_atom_Å": 2.72, "most_kinetic_energy_of_another_atom_eV": 1.4, "fs": 255, "steps": 67, "drift_in_energy_as_percent_of_the_kick": 0.0}, {"kick_eV": 11.9, "outcome": "no damage: the crystal healed", "farthest_move_of_the_struck_atom_Å": 3.19, "most_kinetic_energy_of_another_atom_eV": 1.2, "fs": 244, "steps": 71, "drift_in_energy_as_percent_of_the_kick": -0.3}, {"kick_eV": 14.3, "outcome": "no damage: the crystal healed", "farthest_move_of_the_struck_atom_Å": 3.59, "most_kinetic_energy_of_another_atom_eV": 1.8, "fs": 256, "steps": 82, "drift_in_energy_as_percent_of_the_kick": -0.3}, {"kick_eV": 15.7, "outcome": "damage with no empty site (atoms between sites or sharing one: 2 Si)", "farthest_move_of_the_struck_atom_Å": 3.89, "most_kinetic_energy_of_another_atom_eV": 1.6, "fs": 763, "steps": 184, "drift_in_energy_as_percent_of_the_kick": -0.3}, {"kick_eV": 17.2, "outcome": "damage (empty sites: 1 Si; atoms midway into an empty site, as part of a split vacancy: 1 Si; atoms between sites or sharing one: 1 Si)", "farthest_move_of_the_struck_atom_Å": 5.56, "most_kinetic_energy_of_another_atom_eV": 2.5, "fs": 643, "steps": 159, "drift_in_energy_as_percent_of_the_kick": 0.0}], "course_of_the_weakest_damaging_kick_in_r²SCAN": {"kick_eV": 15.7, "columns": ["fs", "the struck atom's distance from its site, Å", "its kinetic energy, eV", "the cell's potential energy, eV"], "rows": [[3.26, 0.34, 14.94, 0.76], [5.51, 0.56, 13.73, 1.95], [7.86, 0.78, 12.21, 3.36], [11.67, 1.11, 9.99, 5.13], [17.34, 1.56, 8.17, 6.03], [24.99, 2.12, 7.6, 6.37], [36.44, 2.89, 5.44, 8.86], [57.27, 3.7, 0.26, 12.11], [81.84, 3.69, 0.02, 12.77]], "highest_potential_energy": {"eV": 14.18, "as_percent_of_the_kick": 90, "fs": 101.7, "the_struck_atom's_distance_from_its_site_Å": 3.69}, "most_kinetic_energy_of_another_atom": {"element": "Si", "eV": 1.57, "fs": 198.9}, "closest_approaches_Å": {"Si–Si": 1.96}, "error_of_the_PAW_files_for_two_free_atoms_that_close_as_percent_of_the_kick": "No two atoms came within the range that was tested."}, "what_it_leaves_in_r²SCAN": {"kick_eV": 15.7, "the_struck_atom_ends": "between sites, 1.8 Å from its start", "empty_sites": [], "atoms_out_of_place": 2, "those_atoms": [{"atom": "another Si (number 3)", "moved_Å": 2.02, "nearest_site": "Si", "from_that_site_Å": 1.22, "neighbours_Å": [["Si", 2.21], ["Si", 2.43], ["Si", 2.44], ["Si", 2.45]]}, {"atom": "the struck Si (number 0)", "moved_Å": 1.84, "nearest_site": "Si", "from_that_site_Å": 1.24, "neighbours_Å": [["Si", 2.21], ["Si", 2.51], ["Si", 2.53], ["Si", 2.6]]}], "atoms_that_took_a_like_atom's_site": 0}, "what_the_weakest_kick_that_empties_a_site_leaves_in_r²SCAN": {"kick_eV": 17.2, "the_struck_atom_ends": "on another site of its own element, 5.3 Å from its start", "empty_sites": [{"element": "Si", "from_the_struck_atom's_site_Å": 0.0}], "atoms_out_of_place": 2, "those_atoms": [{"atom": "another Si (number 98)", "moved_Å": 2.73, "nearest_site": "Si", "from_that_site_Å": 2.27, "from_the_nearest_empty_site_or_its_periodic_image_Å": 8.16, "neighbours_Å": [["Si", 2.43], ["Si", 2.44], ["Si", 2.47], ["Si", 2.56], ["Si", 2.67], ["Si", 2.71]]}, {"atom": "another Si (number 19)", "moved_Å": 1.22, "nearest_site": "Si", "from_that_site_Å": 1.14, "from_the_nearest_empty_site_or_its_periodic_image_Å": 1.14, "neighbours_Å": [["Si", 2.51], ["Si", 2.59], ["Si", 2.65], ["Si", 2.72], ["Si", 2.73], ["Si", 2.76]], "note": "It's the middle of a split vacancy."}], "atoms_that_took_a_like_atom's_site": 1}, "energies_by_method": {"about": "Single points in VASP, without spin, on the r²SCAN structures from the kick of 15.7 eV, each less the perfect cell's energy in the same method. They show how far the methods agree on the energies behind the threshold, and aren't thresholds themselves.", "potential_energy_of_its_highest_frame": {"r²SCAN": {"eV": 14.18}, "PBEsol": {"eV": 11.95, "percent_over_r²SCAN": -15.7}, "RPBE": {"eV": 12.75, "percent_over_r²SCAN": -10.1}, "HSE06": {"eV": 14.57, "percent_over_r²SCAN": 2.8}, "with_other_settings": {"r²SCAN on four k-points": {"eV": 14.04, "percent_over_r²SCAN": -0.9}}, "the_methods_agree_on_its_sign": true}}, "projectiles_from_r²SCAN's_threshold_for_any_damage": {"about": "The least energy with which each could hand a free atom of this element 15.0 eV, in one head-on collision. These aren't a real ion's thresholds: it loses energy on its way in and pushes on several atoms at once, but in a compound can hand on more by way of another element's atom.", "ions_eV": {"H": 112.0, "He": 34.3, "B": 18.7, "F": 15.6, "Ar": 15.5, "As": 18.9, "Xe": 25.8}, "electron_keV": 165.0}, "structures": {"about": "Lengths are in Å, positions are Cartesian, and atoms are counted from 0.", "primitive_cell": {"symbols": ["Si", "Si"], "cell": [[0.0, 2.72, 2.72], [2.72, 0.0, 2.72], [2.72, 2.72, 0.0]], "positions": [[4.0801, 4.0801, 4.0801], [0.0, 0.0, 0.0]]}, "struck_atom_of_the_primitive_cell": 0, "supercell_in_primitive_vectors": [[-5, 2, 2], [-2, 5, -1], [-1, -2, -2]], "struck_atom_of_the_supercell": {"number": 0, "starts_at": [12.24, -17.68, -4.08]}, "supercell_after_the_kick_of_15.7_eV": {"symbols": ["Si", "Si", "Si", "Si", "Si", "Si", "Si", "Si", "Si", "Si", "Si", "Si", "Si", "Si", "Si", "Si", "Si", "Si", "Si", "Si", "Si", "Si", "Si", "Si", "Si", "Si", "Si", "Si", "Si", "Si", "Si", "Si", "Si", "Si", "Si", "Si", "Si", "Si", "Si", "Si", "Si", "Si", "Si", "Si", "Si", "Si", "Si", "Si", "Si", "Si", "Si", "Si", "Si", "Si", "Si", "Si", "Si", "Si", "Si", "Si", "Si", "Si", "Si", "Si", "Si", "Si", "Si", "Si", "Si", "Si", "Si", "Si", "Si", "Si", "Si", "Si", "Si", "Si", "Si", "Si", "Si", "Si", "Si", "Si", "Si", "Si", "Si", "Si", "Si", "Si", "Si", "Si", "Si", "Si", "Si", "Si", "Si", "Si", "Si", "Si", "Si", "Si", "Si", "Si", "Si", "Si", "Si", "Si", "Si", "Si", "Si", "Si", "Si", "Si", "Si", "Si", "Si", "Si", "Si", "Si", "Si", "Si", "Si", "Si", "Si", "Si", "Si", "Si", "Si", "Si", "Si", "Si", "Si", "Si", "Si", "Si", "Si", "Si", "Si", "Si", "Si", "Si", "Si", "Si"], "cell": [[10.8802, -8.1601, -8.1601], [10.8802, -8.1601, 8.1601], [-10.8802, -8.1601, -8.1601]], "positions": [[13.93, -18.2, -4.6], [8.14, -21.74, -8.14], [17.66, -14.9, -1.3], [11.75, -18.48, -4.87], [6.91, -12.31, -9.38], [2.69, -16.34, -13.67], [9.56, -12.31, -6.77], [5.43, -16.32, -10.93], [9.55, -15.01, -4.13], [5.42, -18.96, -8.13], [12.27, -12.26, -4.08], [8.04, -16.28, -8.24], [12.26, -15.05, -1.46], [8.14, -19.11, -5.49], [14.9, -12.15, -1.3], [10.78, -16.36, -5.63], [17.64, -9.5, -1.42], [13.65, -13.63, -5.39], [17.62, -12.26, 1.34], [13.88, -16.37, -2.75], [20.24, -9.51, 1.23], [16.4, -13.44, -2.68], [4.3, -9.44, -9.42], [-0.08, -13.7, -13.57], [6.9, -9.62, -6.72], [2.82, -13.6, -10.94], [9.45, -6.85, -6.85], [5.62, -10.83, -10.79], [6.82, -12.27, -4.06], [2.72, -16.3, -8.2], [9.52, -9.52, -4.07], [5.42, -13.63, -8.11], [12.3, -6.81, -4.1], [8.22, -10.94, -8.08], [9.57, -12.28, -1.39], [5.41, -16.29, -5.44], [12.23, -9.5, -1.39], [8.17, -13.63, -5.41], [14.98, -6.85, -1.37], [10.9, -10.91, -5.41], [12.24, -12.27, 1.33], [8.16, -16.4, -2.8], [14.92, -9.47, 1.37], [10.9, -13.66, -2.78], [17.69, -6.81, 1.39], [13.59, -10.82, -2.78], [17.68, -9.58, 4.02], [13.61, -13.67, -0.07], [1.39, -9.51, -6.82], [-2.83, -13.69, -10.83], [4.02, -6.74, -6.72], [-0.09, -11.07, -10.92], [4.09, -9.59, -4.03], [0.06, -13.53, -8.26], [6.76, -6.86, -4.06], [2.78, -10.83, -8.19], [9.36, -4.23, -4.07], [5.51, -8.14, -8.01], [6.78, -9.53, -1.3], [2.68, -13.58, -5.43], [9.54, -6.78, -1.42], [5.48, -10.93, -5.4], [12.35, -4.14, -1.4], [8.17, -8.18, -5.41], [6.76, -12.28, 1.33], [2.67, -16.26, -2.66], [9.51, -9.49, 1.29], [5.44, -13.61, -2.7], [12.24, -6.79, 1.35], [8.15, -10.87, -2.68], [14.94, -4.08, 1.4], [10.91, -8.14, -2.77], [12.19, -9.5, 4.11], [8.17, -13.62, -0.03], [14.92, -6.78, 4.1], [10.9, -10.89, -0.04], [17.71, -6.85, 6.75], [13.57, -10.87, 2.73], [-1.31, -6.84, -6.85], [-5.47, -10.87, -10.85], [1.34, -6.83, -4.06], [-2.7, -10.86, -8.19], [4.04, -4.06, -4.03], [0.03, -8.23, -8.22], [1.43, -9.55, -1.37], [-2.67, -13.52, -5.5], [4.11, -6.81, -1.41], [0.02, -10.84, -5.46], [6.81, -4.05, -1.37], [2.71, -8.21, -5.39], [9.56, -1.41, -1.41], [5.42, -5.41, -5.36], [4.28, -9.36, 1.46], [-0.02, -13.61, -2.72], [6.94, -6.64, 1.28], [2.69, -10.95, -2.75], [9.57, -4.04, 1.29], [5.43, -8.2, -2.72], [6.84, -9.52, 4.1], [2.67, -13.46, 0.15], [9.56, -6.77, 4.02], [5.42, -10.89, 0.07], [12.17, -4.1, 4.08], [8.13, -8.11, -0.06], [12.2, -6.72, 6.89], [8.15, -10.84, 2.75], [14.97, -4.04, 6.86], [10.88, -8.16, 2.64], [-1.38, -4.15, -4.06], [-5.44, -8.14, -8.17], [-1.34, -6.86, -1.34], [-5.41, -10.83, -5.49], [1.35, -4.09, -1.35], [-2.73, -8.13, -5.44], [4.03, -1.34, -1.33], [0.01, -5.48, -5.45], [1.45, -6.86, 1.3], [-2.71, -10.85, -2.73], [4.06, -4.04, 1.35], [0.03, -8.21, -2.7], [6.81, -1.34, 1.33], [2.72, -5.48, -2.7], [4.31, -6.71, 4.16], [-0.07, -10.86, -0.1], [6.9, -4.0, 3.98], [2.84, -8.24, 0.01], [9.52, -1.35, 4.08], [5.41, -5.39, -0.03], [9.45, -4.13, 6.75], [5.59, -8.05, 2.76], [11.91, -3.88, 9.73], [8.24, -8.14, 5.47], [-1.33, -1.42, -1.33], [-5.46, -5.37, -5.44], [1.29, -1.36, 1.34], [-2.74, -5.52, -2.65], [4.09, 1.41, 1.41], [0.01, -2.8, -2.72], [4.09, -1.31, 4.0], [0.06, -5.55, 0.07], [6.79, 1.42, 4.08], [2.68, -2.72, 0.02], [4.25, 4.18, 4.22], [-0.03, -0.01, -0.01]]}}, "run_times": ["r²SCAN relaxation of the crystal's own cell in VASP (2 atoms): 25 s on 16 vCPUs (AMD EPYC).", "r²SCAN relaxation in VASP (144 atoms): 186 s on 32 vCPUs (AMD EPYC).", "a leg of a r²SCAN trajectory in VASP, 7 runs (144 atoms): 1,139 to 3,621 s each on 32 vCPUs (AMD EPYC, Intel Xeon).", "single points in VASP (r²SCAN, PBEsol, RPBE), 2 runs (144 atoms): 143 to 177 s each on 32 vCPUs (AMD EPYC, Intel Xeon).", "single point in VASP (r²SCAN), 2 runs (144 atoms): 184 to 217 s each on 32 vCPUs (AMD EPYC, Intel Xeon).", "single points in VASP (r²SCAN, HSE06), 2 runs (144 atoms): 1,165 to 1,851 s each on 32 vCPUs (AMD EPYC).", "r²SCAN single point in VASP, with Bader's charges by critic2 (144 atoms): 74 s on 32 vCPUs (AMD EPYC)."]}